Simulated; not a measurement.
{"series": "cyclo[C(CH3)(SiI3)CHCHCHCH]* → cyclo[C(CH3)(SiI2)CHCHCHCH]* + I*, on the clean faces of conductors", "what_changes": "the face", "about": "These values are gathered from the members' own records, and the series may have further members that aren't given here. A pair of members is compared in the methods that have both. The methods disagree on it if two put it in opposite orders, each by more than any stated margin, and it's otherwise too close to tell if one is within that margin. Signs are counted likewise. A percentage is null where the mean size is within the margin. Agreement between methods doesn't show that they're right.", "quantities": [{"quantity": "the reaction's energy, in eV", "methods_and_checks": ["Plane-wave PAW DFT. rev-vdW-DF2 made the structures and vibrations, from starts that learned potentials proposed, and r²SCAN+rVV10, optB88-vdW and RPBE are single points on those structures. optB88-vdW is close kin to rev-vdW-DF2, so their agreement shows little, and RPBE has no dispersion, so it binds large fragments too weakly. A star marks what is adsorbed. Each fragment is alone in its cell on a clean face, where a film that grows is crowded and rough. Energies are electronic, with no zero-point energy unless they say so. Against 9 binding energies of H, O and small molecules on Ru, Rh and Ir, derived from measurements, the mean absolute error was 0.33 eV (29% of the mean size) in rev-vdW-DF2, 0.49 (43%) in r²SCAN+rVV10, 0.33 (29%) in optB88-vdW and 0.29 (25%) in RPBE. In rev-vdW-DF2, all of them were too strong. RPBE's error is mostly that of NH₃ and two alkanes, which it binds too weakly or not at all. In rev-vdW-DF2, 7 differences between them of over 0.2 eV (0.61 on average) were 25% off, and 100% had the right sign. So rev-vdW-DF2 missed our pass mark (0.2 eV and 25%, with differences under 50% off and 85% right in sign). Trends between faces are barely tested. No measured case had a halogen, a precursor or a large ligand, or was on Mo or a compound."], "members": [{"member": "HfSi(210)", "rev-vdW-DF2": -1.6, "r²SCAN+rVV10": -1.68, "optB88-vdW": -1.64, "RPBE": -1.63}, {"member": "PtSi(011)", "note": "cyclo[C(CH3)(SiI3)CHCHCHCH]* is taken as it lands from the gas, with no full bond from its Si to the slab. A form with one may be much lower, and may be the one in which it lands on another face.", "rev-vdW-DF2": -1.74, "r²SCAN+rVV10": -1.88, "optB88-vdW": -1.72, "RPBE": -1.17}, {"member": "ZrSi₂(021)", "note": "cyclo[C(CH3)(SiI3)CHCHCHCH]* is taken as it lands from the gas, with no full bond from its Si to the slab. A form with one may be much lower, and may be the one in which it lands on another face.", "rev-vdW-DF2": -1.49, "r²SCAN+rVV10": -1.45, "optB88-vdW": -1.36, "RPBE": -0.87}], "agreement": {"margin": 0.05, "all methods but RPBE": {"on_each_member's_sign": {"agree": 3, "disagree": 0}, "on_each_pair's_order": {"agree": 3, "disagree": 0}}, "all methods": {"on_each_member's_sign": {"agree": 3, "disagree": 0}, "on_each_pair's_order": {"agree": 2, "disagree": 1}}, "r²SCAN+rVV10 against rev-vdW-DF2": {"on_each_member's_sign": {"agree": 3, "disagree": 0}, "on_each_pair's_order": {"agree": 3, "disagree": 0}, "mean_difference": -0.06, "mean_absolute_difference_as_percent_of_the_mean_size": 5.4, "mean_absolute_difference_in_changes_between_members_as_percent_of_their_mean_size": 72.0}, "optB88-vdW against rev-vdW-DF2": {"on_each_member's_sign": {"agree": 3, "disagree": 0}, "on_each_pair's_order": {"agree": 3, "disagree": 0}, "mean_difference": 0.0367, "mean_absolute_difference_as_percent_of_the_mean_size": 3.9, "mean_absolute_difference_in_changes_between_members_as_percent_of_their_mean_size": 68.0}, "RPBE against rev-vdW-DF2": {"on_each_member's_sign": {"agree": 3, "disagree": 0}, "on_each_pair's_order": {"agree": 2, "disagree": 1}, "mean_difference": 0.387, "mean_absolute_difference_as_percent_of_the_mean_size": 25.3, "mean_absolute_difference_in_changes_between_members_as_percent_of_their_mean_size": 260.0}}}, {"quantity": "the barrier, as the rise from the reactants to the highest of them, the top and the products, in eV", "methods_and_checks": ["Plane-wave PAW DFT. rev-vdW-DF2 made the structures and vibrations, from starts that learned potentials proposed, and r²SCAN+rVV10, optB88-vdW and RPBE are single points on those structures. optB88-vdW is close kin to rev-vdW-DF2, so their agreement shows little, and RPBE has no dispersion, so it binds large fragments too weakly. A star marks what is adsorbed. Each fragment is alone in its cell on a clean face, where a film that grows is crowded and rough. Energies are electronic, with no zero-point energy unless they say so. Against 15 barriers of small molecules on Ru, Rh, Ir and NiAl, derived from measurements (three are those of functionals that match molecular beams, one of them RPBE), the mean absolute error was 0.41 eV (46% of the mean size) in rev-vdW-DF2, 0.50 (55%) in r²SCAN+rVV10, 0.35 (39%) in optB88-vdW and 0.16 (18%) in RPBE. On average rev-vdW-DF2 put the 7 from the gas 0.56 eV (77%) too low, the 5 splittings on the surface 0.29 eV (31%) too low and the 3 recombinations 0.28 eV (22%) too high. In rev-vdW-DF2, 29 differences between them of over 0.2 eV (0.87 on average) were 58% off, and 86% had the right sign. So rev-vdW-DF2 missed our pass mark (0.2 eV and 25%, with differences under 50% off and 85% right in sign). RPBE met it. Trends between faces are barely tested. No measured case had a halogen, a precursor or a large ligand, or was on Mo or a silicide."], "members": [{"member": "HfSi(210)", "note": "On PET-MAD the molecule broke as it landed in 24 of 112 tries, so it probably also has a faster way to split than this one.", "rev-vdW-DF2": 0.02, "r²SCAN+rVV10": 0.0, "optB88-vdW": 0.0, "RPBE": 0.0}, {"member": "PtSi(011)", "note": "cyclo[C(CH3)(SiI3)CHCHCHCH]* is taken as it lands from the gas, with no full bond from its Si to the slab. A form with one may be much lower, and may be the one in which it lands on another face.", "rev-vdW-DF2": 0.54, "r²SCAN+rVV10": 0.62, "optB88-vdW": 0.5, "RPBE": 0.57}, {"member": "ZrSi₂(021)", "note": "cyclo[C(CH3)(SiI3)CHCHCHCH]* is taken as it lands from the gas, with no full bond from its Si to the slab. A form with one may be much lower, and may be the one in which it lands on another face.", "rev-vdW-DF2": 0.21, "r²SCAN+rVV10": 0.41, "optB88-vdW": 0.24, "RPBE": 0.4}], "agreement": {"margin": 0.05, "all methods but RPBE": {"on_each_member's_sign": {"agree": 2, "disagree": 0, "too_close_to_tell": 1}, "on_each_pair's_order": {"agree": 3, "disagree": 0}}, "all methods": {"on_each_member's_sign": {"agree": 2, "disagree": 0, "too_close_to_tell": 1}, "on_each_pair's_order": {"agree": 3, "disagree": 0}}, "r²SCAN+rVV10 against rev-vdW-DF2": {"on_each_member's_sign": {"agree": 2, "disagree": 0, "too_close_to_tell": 1}, "on_each_pair's_order": {"agree": 3, "disagree": 0}, "mean_difference": 0.0867, "mean_absolute_difference_as_percent_of_the_mean_size": 39.0, "mean_absolute_difference_in_changes_between_members_as_percent_of_their_mean_size": 42.3}, "optB88-vdW against rev-vdW-DF2": {"on_each_member's_sign": {"agree": 2, "disagree": 0, "too_close_to_tell": 1}, "on_each_pair's_order": {"agree": 3, "disagree": 0}, "mean_difference": -0.01, "mean_absolute_difference_as_percent_of_the_mean_size": 11.7, "mean_absolute_difference_in_changes_between_members_as_percent_of_their_mean_size": 13.5}, "RPBE against rev-vdW-DF2": {"on_each_member's_sign": {"agree": 2, "disagree": 0, "too_close_to_tell": 1}, "on_each_pair's_order": {"agree": 3, "disagree": 0}, "mean_difference": 0.0667, "mean_absolute_difference_as_percent_of_the_mean_size": 31.2, "mean_absolute_difference_in_changes_between_members_as_percent_of_their_mean_size": 40.4}}}]}